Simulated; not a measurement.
{"formula": "Cs3Pb2I3Cl4", "space_group": "Immm", "property": "electric field gradients and quadrupole couplings", "method": {"name": "r²SCAN+rVV10", "program": "dft", "known_error": "In our tests on 74 crystals, 83 quadrupole couplings of various elements lay typically 10% from the measured ones, and within 25% four times in five, though small ones can be far off."}, "notes": ["The gradients are for atoms at rest. Vzz is the tensor's principal value of largest size. A coupling is the size of eQVzz/h, for the isotope's tabulated quadrupole moment Q (Stone, IAEA, INDC(NDS)-0833, 2021). A site's number counts its element's sites in the structure's order.", "Spin–orbit coupling is left out, which can move the gradients at and beside Pb and I. In our tests it moved some heavy elements' by next to nothing, and Bi's in Bi₂Se₃ by over half.", "We haven't compared a gradient at Pb with measurement, so the known error doesn't cover it.", "The remaining notes are on the crystal's structure and ground state.", "Without spin–orbit coupling, the gap in r²SCAN+rVV10 of a halide of Tl or Pb is typically about 10% too narrow.", "With spin–orbit coupling a gap in r²SCAN+rVV10 is usually too narrow, so it needn't be nearer the real one than the gap without."], "structure": {"cell": {"a": 5.621, "b": 6.225, "c": 29.997}, "sites": [["Cs", "2a", 0, 0, 0], ["Cs", "4i", 0, 0, 0.186], ["Pb", "4i", 0, 0, 0.3895], ["I", "2c", 0.5, 0.5, 0], ["I", "4j", 0.5, 0, 0.097], ["Cl", "4i", 0, 0, 0.2976], ["Cl", "4j", 0.5, 0, 0.3833]], "relaxed_in": "r²SCAN+rVV10", "starting_structure": "a calculated one from the Alexandria database"}, "values": {"sites": {"Cs1": {"Vzz_1e21_V_per_m2": -2.22, "asymmetry": 0.35, "isotope": "133Cs", "quadrupole_coupling_size_MHz": 0.184, "highest_NQR_line_MHz": 0.039}, "Cs2": {"Vzz_1e21_V_per_m2": -5.16, "asymmetry": 0.48, "isotope": "133Cs", "quadrupole_coupling_size_MHz": 0.428, "highest_NQR_line_MHz": 0.09}, "Pb": {"Vzz_1e21_V_per_m2": 6.48, "asymmetry": 0.11}, "I1": {"Vzz_1e21_V_per_m2": 19.0, "asymmetry": 0.25, "isotope": "127I", "quadrupole_coupling_size_MHz": 316, "highest_NQR_line_MHz": 93.7}, "I2": {"Vzz_1e21_V_per_m2": 25.8, "asymmetry": 0.01, "isotope": "127I", "quadrupole_coupling_size_MHz": 430, "highest_NQR_line_MHz": 129}, "Cl1": {"Vzz_1e21_V_per_m2": 6.21, "asymmetry": 0.35, "Vzz_axis": "along c (towards a neighbouring Pb)", "isotope": "35Cl", "quadrupole_coupling_size_MHz": 12.3, "highest_NQR_line_MHz": 6.26}, "Cl2": {"Vzz_1e21_V_per_m2": 8.82, "asymmetry": 0.19, "Vzz_axis": "along a (towards a neighbouring Pb)", "isotope": "35Cl", "quadrupole_coupling_size_MHz": 17.4, "highest_NQR_line_MHz": 8.76}}}, "ground_state": {"method": "r²SCAN+rVV10", "program": "dft", "energy_above_hull_meV_per_atom": 67, "magnetic_order": "none"}, "notes_on_the_results": {"notes": ["By Löwdin's projections, Cl1's p orbital along the axis of Vzz holds 1.73 electrons, and the two across it 1.90 each on average; Cl2's p orbital along the axis of Vzz holds 1.70 electrons, and the two across it 1.90 each on average. These counts move charge from anions to cations, so they compare only between sites with like neighbours, and to about 0.03 electron. In our tests such counts followed large changes of a gradient, but not always those of about 10%."]}, "run_times": {"this_property": ["r²SCAN+rVV10 single point with electric field gradients (12 atoms, 80 k-points): 57 s on 4 vCPUs (Intel Xeon).", "r²SCAN+rVV10 single point (12 atoms, 80 k-points): 79 s on 4 vCPUs (Intel Xeon).", "Together these used 9.1 vCPU-minutes."]}}